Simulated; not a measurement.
{"formula": "Ca2NiPdSn4", "space_group": "Amm2", "property": "relaxed structure and formation energy", "method": {"name": "r²SCAN", "program": "dft", "known_error": "On alloys and other crystals with few anions or none in our tests, it missed measured formation enthalpies by 0.05 eV per atom and volumes by 1.5% on average. Its competing phases and elements may have used any of our builds. Put on one zero, their energies agreed within 0.13 meV per atom in nine of ten, but about one magnetic run in fifty ended in another state."}, "notes": ["A learned potential took the relaxation's first steps, and DFT finished it. No distortion of lower symmetry was looked for, except any that an order of spins or orbitals brings, so the crystal may be unstable against one.", "The values with spin–orbit coupling rest on a further run, with no atom moved. All the others leave it out.", "The hull is built from a list of measured and predicted phases of these elements, in the same method. Most of those were relaxed by a learned potential and then loosely by DFT, which in a few left the potential's cell as it was.", "In our tests the cohesive energies of 22 transition metals missed by 0.4 eV per atom on average, and a compound carries its elements' errors in proportion.", "The states at the Fermi level are averaged over about 0.1 eV.", "A label such as Ca1 counts that element's sites, in the structure's order.", "Our list of phases has no other structure of this formula, so none was compared.", "r²SCAN puts grey tin, the reference for Sn, about 0.1 eV per atom too far below white tin, the metal (against the real difference in Mehl et al., arXiv:2010.07168). So a metal's formation energy can be about 0.1 eV too high for each Sn atom, as our fit to measured intermetallics also finds, with a wide scatter. That changes its energy above the hull only where elemental Sn is a competing phase."], "structure": {"cell": {"a": 7.406, "b": 4.318, "c": 11.248}, "sites": [["Ca", "2a", 0, 0, 0], ["Ca", "2b", 0.5, 0, 0.1271], ["Ni", "2a", 0, 0, 0.2693], ["Pd", "2b", 0.5, 0, 0.8551], ["Sn", "4c", 0.1976, 0, 0.7075], ["Sn", "4c", 0.2882, 0, 0.4143]], "relaxed_in": "r²SCAN", "before_relaxation": {"source": "a calculated one from the Open Quantum Materials Database", "space_group": "Amm2", "cell": {"a": 7.604, "b": 4.354, "c": 11.183}, "sites": [["Ca", "2a", 0, 0, 0], ["Ca", "2b", 0.5, 0, 0.1336], ["Ni", "2a", 0, 0, 0.2774], ["Pd", "2b", 0.5, 0, 0.8561], ["Sn", "4c", 0.1968, 0, 0.7103], ["Sn", "4c", 0.2906, 0, 0.4223]]}}, "values": {"formation_energy_eV_per_atom": -0.575, "energy_above_hull_meV_per_atom": 10, "cohesive_energy_eV_per_atom": 3.82, "band_gap_eV": 0.0, "states_at_fermi_level_per_eV_per_atom": 0.33, "unenhanced_sommerfeld_coefficient_mJ_per_K2_per_mol_of_atoms": 0.78, "density_g_per_cm3": 6.65, "volume_Å3_per_atom": 22.48, "magnetic_order": "none", "formation_energy_with_spin_orbit_eV_per_atom": -0.573, "band_gap_with_spin_orbit_eV": 0.0, "states_at_fermi_level_with_spin_orbit_per_eV_per_atom": 0.33, "dimensions_of_bonding": 3, "is_polar": true, "nearest_neighbours_Å": {"Ni–Sn": 2.69, "Pd–Sn": 2.75, "Ca–Ni": 3.03, "Ca–Pd": 3.06}, "neighbours": {"Ca1": "3 Ni (1 at 3.03 and 2 at 3.38 Å), 10 Sn (4 at 3.19, 4 at 3.50 and 2 at 3.60 Å) and 2 Ca at 3.97 Å", "Ca2": "3 Pd (1 at 3.06 and 2 at 3.35 Å), 10 Sn (4 at 3.24, 4 at 3.58 and 2 at 3.59 Å) and 2 Ca at 3.97 Å", "Ni": "6 Sn (2 at 2.69 and 4 at 2.70 Å) and 3 Ca (1 at 3.03 and 2 at 3.38 Å)", "Pd": "6 Sn (4 at 2.75 and 2 at 2.79 Å) and 3 Ca (1 at 3.06 and 2 at 3.35 Å)", "Sn1": "2 Ni at 2.70 Å, 1 Pd at 2.79 Å, 4 Sn (1 at 2.93, 2 at 3.24 and 1 at 3.37 Å) and 5 Ca (2 at 3.24, 2 at 3.50 and 1 at 3.60 Å)", "Sn2": "1 Ni at 2.69 Å, 2 Pd at 2.75 Å, 4 Sn (1 at 3.14, 2 at 3.24 and 1 at 3.37 Å) and 5 Ca (2 at 3.19, 2 at 3.58 and 1 at 3.59 Å)"}, "lowest_mixture_of_other_formulas": [{"formula": "CaPdSn2", "space_group": "Cmcm", "share_of_atoms": 0.5, "formation_energy_eV_per_atom": -0.685, "structure_is_from": "the Materials Project"}, {"formula": "Ni6Sn5", "space_group": "C2/c", "share_of_atoms": 0.229, "formation_energy_eV_per_atom": -0.226, "structure_is_from": "our own calculations"}, {"formula": "CaSn", "space_group": "Cmcm", "share_of_atoms": 0.208, "formation_energy_eV_per_atom": -0.75, "structure_is_from": "the Materials Project"}, {"formula": "CaSn2", "space_group": "R-3m", "share_of_atoms": 0.062, "formation_energy_eV_per_atom": -0.548, "structure_is_by_analogy": true}], "energy_above_that_mixture_meV_per_atom": 10}, "notes_on_the_results": {"notes": ["The formation energy is relative to fcc Ca, ferromagnetic fcc Ni, fcc Pd (ferromagnetic in r²SCAN, unlike the real metal; the moments lower that metal by about 10 meV per Pd atom) and grey Sn.", "No lower state came from starting with parallel or opposed spins."]}, "run_times": {"relaxation_and_ground_state": ["The learned potential PET-OMat, first guess at the structure, which DFT may not use (8 atoms): 11 s on 4 vCPUs (AMD EPYC).", "r²SCAN single point, 5 runs (8 atoms): from 14 s (48 k-points, spin-polarised) to 32 s (540 k-points) on 4 vCPUs (AMD EPYC), summing to 1.9 min.", "r²SCAN single point, 4 runs (16 atoms, 96 k-points, spin-polarised, light settings): 16 to 24 s each on 16 vCPUs (AMD EPYC), summing to 82 s.", "r²SCAN relaxation (8 atoms, 240 k-points, 5 steps): 12 s on 16 vCPUs (AMD EPYC).", "r²SCAN single point with band energies (8 atoms, 240 k-points, bands at 244 k-points): 19 s on 16 vCPUs (AMD EPYC).", "r²SCAN single point with density of states (8 atoms, 108 k-points, 864-point k-mesh for the density of states): 33 s on 4 vCPUs (AMD EPYC).", "r²SCAN+SOC single point with density of states (8 atoms, 108 k-points, 864-point k-mesh for the density of states): 36 s on 16 vCPUs (AMD EPYC).", "Together these used 50 vCPU-minutes."]}}